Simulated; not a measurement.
{"formula": "Cu2ZnSiS4", "space_group": "Pmn2_1", "property": "point defect", "of": {"defect": "Li on Zn's site"}, "method": {"name": "HSE06 supercell at one k-point, with the atoms held where r²SCAN left them after a search in PBEsol, and corrected for its size", "program": "VASP 6.6.1, with our DFT code for the band gap and the permittivities, and pydefect 0.10.1 for the correction", "known_error": "Only two deep acceptors' levels were checked, which were 0.06 and 0.13 eV deeper than measured."}, "notes": ["Charges from +1 to −1 were calculated, in a supercell of 64 atoms whose images lie 11.5 Å apart. There, at one mean-value k-point, away from Γ, VASP relaxed six defect structures with PBEsol, and then, with r²SCAN, the best at each charge that the defect held. A relaxation stops, often at its first step in the second functional, once it is predicted to gain under 4 meV more in the first or 8 meV in the second, and that gain is counted. One that runs out of steps may have up to 50 meV left. The size correction (after Kumagai and Oba) uses a static permittivity of 8.2 to 9.2 by axis.", "Only the nearest neighbours are listed, so longer bonds may be left out.", "The remaining notes are on the crystal's structure and ground state.", "r²SCAN puts Cu's and Ag's filled d levels too high, so such a compound's gap is typically 0.6 to 1.1 eV too narrow, and can close."], "caution": "Some of these results are doubtful; see the notes after them.", "structure": {"cell": {"a": 7.311, "b": 6.41, "c": 6.116}, "sites": [["Cu", "4b", 0.248, 0.1717, 0], ["Zn", "2a", 0, 0.3483, 0.4908], ["Si", "2a", 0, 0.6702, 0.9897], ["S", "2a", 0, 0.3553, 0.8738], ["S", "2a", 0, 0.6804, 0.3405], ["S", "4b", 0.2371, 0.8341, 0.8712]], "relaxed_in": "r²SCAN", "starting_structure": "a measured one from the Crystallography Open Database"}, "values": {"host_band_gap_eV": 2.67, "stable_charges": [0, -1], "transition_levels": [{"charges": "0/-1", "above_valence_band_eV": 0.16, "below_conduction_band_eV": 2.51, "kind": "shallow acceptor"}]}, "ground_state": {"method": "r²SCAN", "program": "our DFT code", "energy_above_hull_meV_per_atom": 0, "magnetic_order": "none"}, "notes_on_the_results": {"notes": ["VASP then ran HSE06 on two of the defect's structures and on the perfect cell, with the atoms held. Those are the states that were stable in r²SCAN or might become so, and the hybrid hasn't tested any other charge. The valence-band top is the perfect cell's highest level, moved by r²SCAN's step from its k-point to the true top, and the gap of 2.7 eV is HSE06's by our DFT code.", "As the Fermi level rises through the gap, the defect's charge goes from 0 to −1. (0/−1) is shallow: no deeper state of its hole was found, and a hydrogen-like model with a calculated band mass of 0.88 free-electron masses binds it by roughly 0.16 eV. No positive state was found to be stable in the gap.", "Counting from the valence-band top, the study from r²SCAN's energies, in the same gap, has (0/−1) shallow, about 0.16 eV from the valence-band top by a hydrogen-like model.", "At a charge of −1, it has 4 S at 2.37 to 2.41 Å, where Zn had 4 S at 2.32 to 2.37 Å.", "In HSE06 some of the charge is in a band at a charge of 0, so that state is left out.", "These further numbers aren't settled. A state at a charge of 0 isn't counted, since some of the charge is in a band. If it is counted, then by HSE06's own states, at 0 and −1, (0/−1) lies 0.20 eV above the valence-band top. The energy of so spread a hole depends on the cell. At its one k-point, the perfect crystal's highest filled level lies 0.14 eV below the valence-band top, and the hole gains up to 0.11 eV by exchange with itself.", "A shallow level's depth isn't the hybrid's own, since the model takes its mass and permittivity from the study in r²SCAN. HSE06 often makes so wide a gap too narrow, by a few tenths of an eV or, in the widest, by over 2 eV, so levels may lie further from one edge or both than is given, and one just inside the true gap may be missed.", "Another form of this crystal is 2 meV per atom lower, so this one may be unstable to a distortion that this supercell can't hold."]}, "run_times": {"this_property": ["Our DFT code, r²SCAN single point (16 atoms, 36 k-points): 14 s on 4 vCPUs (AMD EPYC).", "Our DFT code, HSE06 single point with band energies (16 atoms, 36 k-points, bands at 1 k-point): 91 s on 16 vCPUs (AMD EPYC).", "Our DFT code, r²SCAN single point with band energies (16 atoms, 64 k-points, bands at 4 k-points): 20 s on 4 vCPUs (AMD EPYC).", "Our DFT code, r²SCAN DFPT Γ-point phonons, permittivity and Born charges with their ground state (16 atoms, 54 k-points, 54-point k-mesh for the density and further k-points of its own for the field's response): 68 s on 16 vCPUs (AMD EPYC).", "pydefect, finite-size charge corrections, 6 runs: 2 to 4 s each on 4 vCPUs (AMD EPYC), summing to 15 s.", "Its runs, timed or not, include those on the perfect crystal, and the semilocal search for the defect's structures."]}}